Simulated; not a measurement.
{"formula": "Fe3Pd2Pt", "space_group": "Cmmm", "property": "relaxed structure and formation energy", "method": {"name": "r²SCAN", "program": "dft", "known_error": "On magnetic metals in our tests, it missed measured formation enthalpies by 0.08 eV per atom and volumes by 2% on average. Its competing phases and elements may have used any of our builds. Put on one zero, their energies agreed within 0.13 meV per atom in nine of ten, but about one magnetic run in fifty ended in another state."}, "notes": ["A learned potential took the relaxation's first steps, and DFT finished it. No distortion of lower symmetry was looked for, except any that an order of spins or orbitals brings, so the crystal may be unstable against one.", "The values with spin–orbit coupling rest on a further run, with no atom moved and the spins started along c. All the others leave it out.", "The hull is built from a list of measured and predicted phases of these elements, in the same method. Most of those were relaxed by a learned potential and then loosely by DFT, which in a few left the potential's cell as it was.", "In our tests the cohesive energies of 22 transition metals missed by 0.4 eV per atom on average, and a compound carries its elements' errors in proportion.", "The states at the Fermi level are averaged over about 0.1 eV.", "A label such as Fe1 counts that element's sites, in the structure's order.", "The formation energy is relative to ferromagnetic bcc Fe, fcc Pd (ferromagnetic in r²SCAN, unlike the real metal; the moments lower that metal by about 10 meV per Pd atom) and fcc Pt.", "Our list of phases has no other structure of this formula, so none was compared.", "r²SCAN puts the magnetic metals Cr, Fe and Co too low in energy beside many of their compounds, so one that has been made can seem unstable, most of all where that element is among its competing phases. In our tests, the formation energies of CoSb, Co₂P, Zr₂Co, HfCo₂, FeGe, FeSi and Cr₃Si lay about 0.1 to 0.2 eV per atom above measured ones, but those of Pt's alloys with Cr or Fe (CrPt₃, FePt, FePt₃ and Fe₃Pt) lay about as far below.", "r²SCAN can give a metal moments that are too large, or that the real one lacks, and can choose the wrong order."], "values": {"formation_energy_eV_per_atom": -0.198, "energy_above_hull_meV_per_atom": 9, "cohesive_energy_eV_per_atom": 4.84, "band_gap_eV": 0.0, "states_at_fermi_level_per_eV_per_atom": 0.6, "unenhanced_sommerfeld_coefficient_mJ_per_K2_per_mol_of_atoms": 1.42, "density_g_per_cm3": 11.57, "volume_Å3_per_atom": 13.76, "magnetic_order": "ferromagnetic", "kind_of_order_is_decided_in_this_method": true, "net_moment_μB_per_formula_unit": 10.6, "formation_energy_with_spin_orbit_eV_per_atom": -0.192, "band_gap_with_spin_orbit_eV": 0.0, "states_at_fermi_level_with_spin_orbit_per_eV_per_atom": 0.61, "dimensions_of_bonding": 3, "is_polar": false, "nearest_neighbours_Å": {"Fe–Pd": 2.67, "Fe–Pt": 2.67}, "neighbours": {"Fe1": "4 Pt at 2.68 Å, 4 Pd at 2.68 Å and 4 Fe at 2.71 Å [cuboctahedron]", "Fe2": "2 Pt at 2.67 Å, 6 Pd (2 at 2.67 and 4 at 2.68 Å) and 4 Fe (2 at 2.71 and 2 at 2.73 Å) [cuboctahedron]", "Pd": "8 Fe (2 at 2.67 and 6 at 2.68 Å), 2 Pd at 2.70 Å and 2 Pt at 2.73 Å [cuboctahedron]", "Pt": "8 Fe (4 at 2.67 and 4 at 2.68 Å) and 4 Pd at 2.73 Å [cuboctahedron]"}, "shortest_distances_of_other_pairs_Å": {"Pt–Pt": 3.72}, "lowest_mixture_of_other_formulas": [{"formula": "Fe2PdPt", "space_group": "Cmmm", "share_of_atoms": 0.444, "formation_energy_eV_per_atom": -0.242, "structure_is_from": "Alexandria"}, {"formula": "FePd2", "space_group": "I4/mmm", "share_of_atoms": 0.333, "formation_energy_eV_per_atom": -0.161, "structure_is_from": "Alexandria"}, {"formula": "Fe3Pt", "space_group": "Pm-3n", "share_of_atoms": 0.222, "formation_energy_eV_per_atom": -0.207, "structure_is_from": "Alexandria"}], "energy_above_that_mixture_meV_per_atom": 9}, "structure": {"cell": {"a": 3.846, "b": 11.532, "c": 3.723}, "sites": [["Fe", "2a", 0, 0, 0], ["Fe", "4i", 0, 0.3342, 0], ["Pd", "4j", 0, 0.1678, 0.5], ["Pt", "2c", 0.5, 0, 0.5]], "relaxed_in": "r²SCAN", "before_relaxation": {"source": "a calculated one from the Alexandria database", "space_group": "Cmmm", "cell": {"a": 3.86, "b": 11.57, "c": 3.755}, "sites": [["Fe", "2a", 0, 0, 0], ["Fe", "4i", 0, 0.3347, 0], ["Pd", "4j", 0, 0.1676, 0.5], ["Pt", "2c", 0.5, 0, 0.5]]}}, "notes_on_the_results": {"notes": ["The Fe₃Pt in the mixture lies 52 meV per atom below a measured form, which is in space group Pm-3m (COD 1523353)."]}, "run_times": {"relaxation_and_ground_state": ["The learned potential PET-OMat, first guess at the structure, which DFT may not use (6 atoms): 9 s on 4 vCPUs (Intel Xeon).", "r²SCAN single point, 9 runs (6 atoms): from 7 s (96 k-points, spin-polarised) to 24 s (972 k-points, spin-polarised) on 4 vCPUs (AMD EPYC), summing to 2.3 min.", "r²SCAN single point, 11 runs (spin-polarised): from 8 s (12 atoms, 270 k-points, light settings) to 21 s (24 atoms, 144 k-points, light settings) on 16 vCPUs (AMD EPYC), summing to 2.4 min.", "r²SCAN relaxation, 3 runs (spin-polarised): from 14 s (6 atoms, 480 k-points, 5 steps) to 30 s (12 atoms, 240 k-points, 5 steps) on 16 vCPUs (AMD EPYC), summing to 72 s.", "r²SCAN single point (12 atoms, 270 k-points, spin-polarised, light settings): 3.0 min on 16 vCPUs (AMD EPYC).", "r²SCAN relaxation (12 atoms, 270 k-points, spin-polarised, 8 steps): 2.6 min on 16 vCPUs (AMD EPYC).", "r²SCAN single point with band energies (6 atoms, 972 k-points, bands at 375 k-points, spin-polarised): 15 s on 16 vCPUs (AMD EPYC).", "r²SCAN single point with density of states (6 atoms, 256 k-points, 2,048-point k-mesh for the density of states, spin-polarised): 16 s on 16 vCPUs (AMD EPYC).", "r²SCAN+SOC single point with density of states (6 atoms, 256 k-points, 2,048-point k-mesh for the density of states): 33 s on 16 vCPUs (AMD EPYC).", "Together these used 2.9 vCPU-hours."]}}